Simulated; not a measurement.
{"formula": "MgGa2Ge", "space_group": "P4/mmm", "property": "relaxed structure and formation energy", "method": {"name": "r²SCAN", "program": "dft", "known_error": "On alloys and other crystals with few anions or none in our tests, it missed measured formation enthalpies by 0.05 eV per atom and volumes by 1.5% on average. Its competing phases and elements may have used any of our builds. Put on one zero, their energies agreed within 0.13 meV per atom in nine of ten, but about one magnetic run in fifty ended in another state."}, "notes": ["A learned potential took the relaxation's first steps, and DFT finished it. No distortion of lower symmetry was looked for, except any that an order of spins or orbitals brings, so the crystal may be unstable against one.", "The hull is built from a list of measured and predicted phases of these elements, in the same method. Most of those were relaxed by a learned potential and then loosely by DFT, which in a few left the potential's cell as it was.", "The states at the Fermi level are averaged over about 0.1 eV.", "The formation energy is relative to hcp Mg, α-Ga and diamond Ge.", "Our list of phases has no other structure of this formula, so none was compared."], "structure": {"cell": {"a": 4.043, "c": 4.42}, "sites": [["Mg", "1a", 0, 0, 0], ["Ga", "2e", 0, 0.5, 0.5], ["Ge", "1c", 0.5, 0.5, 0]], "relaxed_in": "r²SCAN", "before_relaxation": {"source": "a calculated one from the Alexandria database", "space_group": "P4/mmm", "cell": {"a": 4.195, "c": 4.252}, "sites": [["Mg", "1a", 0, 0, 0], ["Ga", "2e", 0, 0.5, 0.5], ["Ge", "1c", 0.5, 0.5, 0]]}}, "values": {"formation_energy_eV_per_atom": 0.04, "energy_above_hull_meV_per_atom": 171, "cohesive_energy_eV_per_atom": 2.78, "band_gap_eV": 0.0, "states_at_fermi_level_per_eV_per_atom": 0.37, "unenhanced_sommerfeld_coefficient_mJ_per_K2_per_mol_of_atoms": 0.88, "density_g_per_cm3": 5.43, "volume_Å3_per_atom": 18.06, "magnetic_order": "none", "dimensions_of_bonding": 3, "is_polar": false, "nearest_neighbours_Å": {"Ga–Ga": 2.86, "Mg–Ge": 2.86}, "neighbours": {"Mg": "4 Ge at 2.86 Å and 8 Ga at 3.00 Å [cuboctahedron]", "Ga": "4 Ga at 2.86 Å, 4 Mg at 3.00 Å and 4 Ge at 3.00 Å [cuboctahedron]", "Ge": "4 Mg at 2.86 Å and 8 Ga at 3.00 Å [cuboctahedron]"}, "lowest_mixture_of_other_formulas": [{"formula": "Ga", "share_of_atoms": 0.5}, {"formula": "Mg2Ge", "space_group": "Fm-3m", "share_of_atoms": 0.375, "formation_energy_eV_per_atom": -0.351, "structure_is_from": "the Materials Project"}, {"formula": "Ge", "share_of_atoms": 0.125}], "energy_above_that_mixture_meV_per_atom": 171}, "notes_on_the_results": {"notes": ["No lower state came from starting with parallel or opposed spins."]}, "run_times": {"relaxation_and_ground_state": ["The learned potential PET-MAD, first guess at the structure, which DFT may not use (4 atoms): 11 s on 4 vCPUs (Intel Xeon).", "r²SCAN single point, 8 runs: from 6 s (4 atoms, 432 k-points, light settings) to 15 s (8 atoms, 216 k-points, spin-polarised, light settings) on 4 vCPUs (Intel Xeon), summing to 78 s.", "r²SCAN relaxation (4 atoms, 500 k-points, 6 steps): 20 s on 4 vCPUs (Intel Xeon).", "r²SCAN relaxation (4 atoms, 2,816 k-points, 7 steps): 34 s on 16 vCPUs (Intel Xeon).", "r²SCAN single point with band energies (4 atoms, 588 k-points, bands at 283 k-points): 17 s on 4 vCPUs (Intel Xeon).", "Together these used 17 vCPU-minutes."]}}